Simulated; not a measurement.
{"formula": "In5Bi", "space_group": "R32", "property": "surface energy and work function", "of": {"face": "(0 0 0 1)", "terminations": ["3 In, with In at 2.64 Å beneath it as cut", "In, with Bi at 0.22 Å beneath it as cut"]}, "method": {"name": "r²SCAN on a slab", "program": "dft", "known_error": "In our r²SCAN tests, work functions were 0.2 eV too low on average and up to 0.7 (37 faces of 16 crystals), and five elements' mean surface energies within 21% of measurement; compounds' are untested."}, "notes": ["The surface stress is rough: in our test on one face of a metal, it went from 0.8 to 1.9 N/m with the mesh and the thickness.", "The cut breaks 20.6 In–In (3.29 to 3.61 Å) and 10.3 In–Bi (3.47 Å) bonds per nm², for the two new faces together.", "The slab's two sides differ, so its energy and stress are their means, and any pair of numbers is in the order of the terminations.", "The slab is bare and stoichiometric. A learned potential (PET-OMat) chose its cut and starting positions, from which r²SCAN relaxed it, with its middle held. A reconstruction may have been missed, and no other thickness was tried.", "The values leave out spin–orbit coupling."], "caution": "Some of these results are doubtful; see the notes after them.", "structure": {"cell": {"a": 5.799, "c": 17.171}, "sites": [["In", "6c", 0, 0, 0.1794], ["In", "9d", 0.3261, 0, 0], ["Bi", "3b", 0, 0, 0.5]], "relaxed_in": "r²SCAN", "starting_structure": "a calculated one, made by putting other elements into a structure from the Materials Project or the Crystallography Open Database and relaxing it with the learned potential PET-OMat", "slab": {"atoms": 18, "thickness_A": 17.2, "surface_cell": {"a": 5.8, "b": 5.8, "gamma": 120.0}}}, "values": {"mean_surface_energy_J_per_m2": 0.29, "work_function_eV": [3.84, 4.03], "mean_tensile_surface_stress_averaged_over_directions_N_per_m": 0.8, "outer_atoms_move_out_from_slab_middle_A": [{"In": 0.01}, {"In": -0.23}]}, "ground_state": {"method": "r²SCAN", "program": "dft", "energy_above_hull_meV_per_atom": 82, "magnetic_order": "none"}, "notes_on_the_results": {"notes": ["The atoms of so soft a crystal can stay where the learned potential left them, with forces under the limit, so the outer atoms' moves are unsure.", "Another cut of this face gives 0.31 J/m², as the mean of its two sides.", "The remaining notes are on the crystal's structure and ground state.", "Another structure of this formula, one from Alexandria in space group Cmmm, lies 10 meV per atom below the crystal."]}, "run_times": {"this_property": ["The learned potential PET-OMat, first guess at the structure, which DFT may not use (6 atoms): 13 s on 4 vCPUs (AMD EPYC).", "The learned potential PET-OMat, screening and relaxations of candidate slabs, 3 runs (at most 112 atoms): from 43 s (1 face) to 4.8 min (14 faces) on 16 vCPUs, summing to 6.3 min.", "r²SCAN relaxation in a fixed cell, 7 runs (cell with vacuum): from 82 s (18 atoms, 49 k-points, 4 steps) to 98 min (48 atoms, 24 k-points, 20 steps) on 16 vCPUs, summing to 3.0 h.", "r²SCAN single point, 11 runs: from 15 s (18 atoms, 100 k-points, cell with vacuum) to 7.6 min (36 atoms, 60 k-points, cell with vacuum) on 16 vCPUs, summing to 23 min.", "r²SCAN single point, 3 runs (6 atoms): from 43 s (1,200 k-points) to 2.6 min (1,260 k-points) on 4 vCPUs (AMD EPYC), summing to 4.8 min.", "r²SCAN relaxation in a fixed cell, unconverged (36 atoms, 28 k-points, cell with vacuum, 50 steps): 77 min on 16 vCPUs (AMD EPYC).", "Together these used 77 vCPU-hours.", "These runs were for 7 cuts of its faces together."]}}